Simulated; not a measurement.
{"formula": "Sr2BN2Cl", "space_group": "Pnma", "property": "phonon spectrum", "method": {"name": "harmonic phonons by finite displacements in r²SCAN", "program": "The DFT code for the forces and phonopy 4.13 for the interpolation, with our own scripts for the force constants and sums", "known_error": "In our tests of r²SCAN on insulators without moments, the highest optical frequency at Γ, without any longitudinal shift, was typically 1.3% from the measured one (91 crystals) and the entropy at 298 K 1.2% (62), with nine in ten within about 6 and 4%, but one soft polar mode was 30% too low."}, "notes": ["The force constants are from frozen waves at 9 distinct wavevectors, on a superlattice that is at least 16 Å across.", "The LO–TO splitting is from Born charges and ε∞ found by perturbation theory with r²SCAN.", "The sums over the modes are given whether or not the crystal survives to each temperature, and leave out anharmonicity and thermal expansion.", "An instability between the calculated wavevectors could be missed, as could a weak one to a uniform strain.", "The Debye temperature is that of a Debye spectrum with the same mean frequency, and can lie far from the usual one, which rests on the sound waves.", "The dispersion's lines are in the reciprocal axes of the conventional cell, and run from Γ up to the wave that doubles the primitive cell. A point with * is interpolated, which is least sure for the lowest branches, and can make a real mode imaginary. At ζ = 0 the longitudinal modes have their shift for that direction.", "Wavevectors q are in the reciprocal axes of the conventional cell.", "The remaining notes are on the crystal's structure and ground state.", "The gap in r²SCAN is typically 20 to 30% too narrow, by our tests."], "structure": {"cell": {"a": 12.43, "b": 4.177, "c": 9.222}, "sites": [["Sr", "4c", 0.0876, 0.25, 0.1171], ["Sr", "4c", 0.1703, 0.25, 0.5596], ["B", "4c", 0.3338, 0.25, 0.3285], ["N", "4c", 0.2856, 0.25, 0.199], ["N", "4c", 0.3773, 0.25, 0.4624], ["Cl", "4c", 0.4376, 0.25, 0.8549]], "relaxed_in": "r²SCAN", "starting_structure": "a measured one from the Crystallography Open Database"}, "values": {"has_imaginary_modes": false, "highest_frequency_cm-1": 1762, "optical_frequencies_at_gamma_cm-1": [34, 51, 59, 61, 65, 67, 75, 84, 88, 102, 106, 106, 119, 119, 119, 124, 129, 136, 137, 139, 146, 150, 151, 151, 152, 156, 158, 164, 165, 174, 180, 186, 189, 224, 238, 239, 250, 253, 255, 255, 257, 262, 267, 279, 283, 291, 298, 300, 301, 302, 303, 310, 335, 585, 585, 586, 586, 622, 622, 624, 627, 1062, 1063, 1064, 1065, 1698, 1708, 1729, 1762], "frequencies_at_zone_boundary_cm-1": {"q = (1/2, 0, 0)": [22, 22, 34, 34, 58, 58, 63, 63, 71, 71, 78, 78, 94, 94, 115, 115, 116, 116, 131, 131, 138, 138, 143, 143, 150, 150, 156, 156, 159, 159, 162, 162, 184, 184, 185, 185, 237, 237, 252, 252, 257, 257, 257, 257, 263, 263, 294, 294, 298, 298, 299, 299, 303, 303, 343, 343, 585, 585, 586, 586, 623, 623, 628, 628, 1062, 1062, 1065, 1065, 1702, 1702, 1754, 1754], "q = (0, 0, 1/2)": [34, 34, 44, 44, 67, 67, 74, 74, 78, 78, 87, 87, 95, 95, 106, 106, 110, 110, 124, 124, 134, 134, 143, 143, 148, 148, 149, 149, 159, 159, 166, 166, 178, 178, 192, 192, 231, 231, 252, 252, 256, 256, 257, 257, 267, 267, 286, 286, 300, 300, 301, 301, 313, 313, 326, 326, 586, 586, 586, 586, 622, 622, 625, 625, 1063, 1063, 1065, 1065, 1726, 1726, 1761, 1761], "q = (1/2, 0, 1/2)": [38, 38, 47, 47, 60, 60, 62, 62, 83, 83, 95, 95, 98, 98, 108, 108, 109, 109, 113, 113, 143, 143, 145, 145, 146, 146, 149, 149, 158, 158, 166, 166, 182, 182, 186, 186, 229, 229, 251, 251, 252, 252, 256, 256, 274, 274, 286, 286, 300, 300, 301, 301, 311, 311, 328, 328, 586, 586, 586, 586, 623, 623, 625, 625, 1063, 1063, 1065, 1065, 1728, 1728, 1754, 1754], "q = (0, 1/2, 1/2)": [72, 72, 79, 79, 81, 81, 92, 92, 101, 101, 102, 102, 112, 112, 121, 121, 139, 139, 147, 147, 149, 149, 151, 151, 158, 158, 162, 162, 170, 170, 171, 171, 179, 179, 189, 189, 224, 224, 226, 226, 238, 238, 240, 240, 252, 252, 252, 252, 301, 301, 314, 314, 354, 354, 358, 358, 597, 597, 598, 598, 621, 621, 622, 622, 1060, 1060, 1060, 1060, 1694, 1694, 1702, 1702], "q = (0, 1/2, 0)": [73, 73, 77, 77, 81, 81, 93, 93, 96, 96, 105, 105, 113, 113, 120, 120, 142, 142, 143, 143, 149, 149, 150, 150, 150, 150, 154, 154, 162, 162, 173, 173, 187, 187, 199, 199, 224, 224, 226, 226, 238, 238, 241, 241, 250, 250, 254, 254, 309, 309, 311, 311, 349, 349, 357, 357, 597, 597, 598, 598, 621, 621, 622, 622, 1060, 1060, 1061, 1061, 1694, 1694, 1701, 1701], "q = (1/2, 1/2, 0)": [74, 74, 74, 74, 86, 86, 86, 86, 103, 103, 103, 103, 115, 115, 115, 115, 142, 142, 142, 142, 148, 148, 148, 148, 154, 154, 154, 154, 171, 171, 171, 171, 190, 190, 190, 190, 225, 225, 225, 225, 240, 240, 240, 240, 252, 252, 252, 252, 310, 310, 310, 310, 353, 353, 353, 353, 598, 598, 598, 598, 621, 621, 621, 621, 1060, 1060, 1060, 1060, 1698, 1698, 1698, 1698], "q = (1/2, 1/2, 1/2)": [74, 74, 74, 74, 88, 88, 88, 88, 103, 103, 103, 103, 114, 114, 114, 114, 143, 143, 143, 143, 151, 151, 151, 151, 162, 162, 162, 162, 172, 172, 172, 172, 181, 181, 181, 181, 225, 225, 225, 225, 239, 239, 239, 239, 252, 252, 252, 252, 308, 308, 308, 308, 356, 356, 356, 356, 597, 597, 597, 597, 621, 621, 621, 621, 1060, 1060, 1060, 1060, 1698, 1698, 1698, 1698]}, "dispersion_cm-1": {"(ζ, 0, 0)": {"ζ = 0": [0, 0, 0, 34, 51, 59, 61, 65, 67, 75, 84, 88, 102, 106, 106, 119, 119, 119, 124, 129, 136, 137, 139, 146, 150, 151, 152, 154, 156, 158, 164, 174, 178, 180, 186, 189, 238, 239, 250, 253, 255, 255, 257, 258, 262, 267, 283, 291, 298, 300, 301, 302, 303, 309, 335, 349, 585, 585, 586, 586, 622, 624, 627, 628, 1062, 1063, 1064, 1065, 1698, 1708, 1743, 1762], "ζ = 1/4*": [13, 17, 29, 33, 49, 54, 60, 67, 72, 74, 84, 87, 91, 100, 111, 117, 118, 118, 122, 136, 138, 139, 145, 145, 149, 150, 150, 154, 156, 158, 167, 169, 178, 182, 187, 188, 238, 238, 250, 253, 254, 256, 257, 259, 261, 265, 288, 292, 298, 299, 299, 302, 303, 306, 337, 347, 585, 585, 586, 586, 622, 624, 627, 628, 1062, 1063, 1064, 1065, 1699, 1705, 1747, 1760], "ζ = 1/2": [22, 22, 34, 34, 58, 58, 63, 63, 71, 71, 78, 78, 94, 94, 115, 115, 116, 116, 131, 131, 138, 138, 143, 143, 150, 150, 156, 156, 159, 159, 162, 162, 184, 184, 185, 185, 237, 237, 252, 252, 257, 257, 257, 257, 263, 263, 294, 294, 298, 298, 299, 299, 303, 303, 343, 343, 585, 585, 586, 586, 623, 623, 628, 628, 1062, 1062, 1065, 1065, 1702, 1702, 1754, 1754]}, "(0, ζ, 0)": {"ζ = 0": [0, 0, 0, 34, 51, 59, 61, 65, 67, 75, 84, 88, 102, 106, 106, 119, 119, 119, 124, 129, 136, 139, 146, 150, 151, 151, 152, 153, 156, 158, 164, 165, 174, 180, 186, 189, 224, 238, 239, 253, 255, 255, 257, 262, 267, 279, 283, 291, 293, 298, 300, 301, 302, 310, 335, 353, 585, 585, 586, 602, 622, 622, 624, 627, 1062, 1063, 1064, 1065, 1698, 1708, 1729, 1762], "ζ = 1/4*": [53, 53, 65, 65, 67, 78, 78, 79, 88, 90, 99, 99, 105, 114, 120, 123, 131, 133, 135, 137, 142, 143, 145, 148, 151, 151, 155, 156, 159, 162, 162, 168, 175, 182, 182, 184, 225, 233, 234, 236, 242, 245, 249, 257, 261, 262, 263, 268, 299, 306, 325, 329, 330, 334, 338, 346, 592, 592, 593, 602, 621, 622, 623, 624, 1061, 1061, 1062, 1062, 1693, 1698, 1713, 1735], "ζ = 1/2": [73, 73, 77, 77, 81, 81, 93, 93, 96, 96, 105, 105, 113, 113, 120, 120, 142, 142, 143, 143, 149, 149, 150, 150, 150, 150, 154, 154, 162, 162, 173, 173, 187, 187, 199, 199, 224, 224, 226, 226, 238, 238, 241, 241, 250, 250, 254, 254, 309, 309, 311, 311, 349, 349, 357, 357, 597, 597, 598, 598, 621, 621, 622, 622, 1060, 1060, 1061, 1061, 1694, 1694, 1701, 1701]}, "(0, 0, ζ)": {"ζ = 0": [0, 0, 0, 34, 51, 59, 61, 65, 67, 75, 84, 88, 102, 106, 106, 119, 119, 119, 124, 129, 136, 137, 139, 146, 150, 151, 151, 152, 158, 164, 165, 172, 174, 180, 186, 189, 224, 239, 250, 253, 255, 255, 257, 262, 263, 267, 279, 290, 298, 300, 301, 302, 303, 310, 335, 335, 585, 585, 586, 586, 622, 622, 625, 627, 1062, 1063, 1064, 1065, 1708, 1729, 1762, 1762], "ζ = 1/4*": [18, 23, 41, 51, 51, 57, 61, 68, 73, 73, 87, 89, 95, 103, 107, 116, 117, 117, 123, 128, 132, 140, 141, 141, 148, 149, 150, 150, 159, 161, 162, 172, 177, 178, 190, 190, 225, 238, 250, 253, 254, 255, 257, 263, 264, 266, 281, 289, 298, 300, 301, 303, 305, 314, 329, 332, 585, 586, 586, 586, 622, 622, 625, 627, 1062, 1063, 1064, 1065, 1715, 1729, 1762, 1762], "ζ = 1/2": [34, 34, 44, 44, 67, 67, 74, 74, 78, 78, 87, 87, 95, 95, 106, 106, 110, 110, 124, 124, 134, 134, 143, 143, 148, 148, 149, 149, 159, 159, 166, 166, 178, 178, 192, 192, 231, 231, 252, 252, 256, 256, 257, 257, 267, 267, 286, 286, 300, 300, 301, 301, 313, 313, 326, 326, 586, 586, 586, 586, 622, 622, 625, 625, 1063, 1063, 1065, 1065, 1726, 1726, 1761, 1761]}}, "density_of_states": {"bin_width_cm-1": 100, "percent_of_modes": [16, 34, 18, 9, 0, 5, 6, 0, 0, 0, 6, 0, 0, 0, 0, 0, 2, 4]}, "mean_frequency_cm-1": 361, "mean_frequency_by_element_cm-1": {"Sr": 128, "B": 765, "N": 499, "Cl": 148}, "debye_temperature_of_the_mean_frequency_K": 693, "widest_gap_cm-1": 627, "branch_groups": [{"branches": 36, "range_cm-1": [0, 199], "kinetic_energy_percent": {"Sr": 61, "Cl": 33}}, {"branches": 20, "range_cm-1": [222, 358], "kinetic_energy_percent": {"N": 73, "B": 16, "Sr": 10}}, {"branches": 4, "range_cm-1": [585, 602], "kinetic_energy_percent": {"B": 62, "N": 38}}, {"branches": 4, "range_cm-1": [621, 628], "kinetic_energy_percent": {"B": 74, "N": 25}}, {"branches": 4, "range_cm-1": [1060, 1065], "kinetic_energy_percent": {"N": 100}}, {"branches": 4, "range_cm-1": [1692, 1762], "kinetic_energy_percent": {"B": 72, "N": 28}}], "zero_point_energy_meV_per_atom": 67.1, "vibrational_free_energy_meV_per_atom": {"50 K": 67, "100 K": 64, "200 K": 49, "298 K": 27, "600 K": -81, "1000 K": -277}, "vibrational_entropy_J_per_K_mol_atoms": {"50 K": 2.7, "100 K": 8.5, "200 K": 18.7, "298 K": 26.1, "600 K": 41.0, "1000 K": 52.9}, "isochoric_heat_capacity_J_per_K_mol_atoms": {"50 K": 5.3, "100 K": 11.7, "200 K": 17.3, "298 K": 19.7, "600 K": 22.6, "1000 K": 23.9}, "isochoric_specific_heat_at_298_K_J_per_g_K": 0.474, "mean_on_site_force_constant_N_per_m": {"Sr": 104, "B": 570, "N": 341, "Cl": 49}, "rms_displacement_along_one_axis_at_298_K_Å": {"Sr": 0.104, "B": 0.099, "N": 0.112, "Cl": 0.119}, "rms_displacement_along_one_axis_at_0_K_Å": {"Sr": 0.044, "B": 0.061, "N": 0.064, "Cl": 0.059}, "rms_displacement_by_axis_at_298_K_Å": {"Sr": {"a": 0.101, "b": 0.095, "c": 0.115}, "B": {"a": 0.098, "b": 0.102, "c": 0.098}, "N": {"a": 0.119, "b": 0.111, "c": 0.106}, "Cl": {"a": 0.124, "b": 0.116, "c": 0.116}}}, "ground_state": {"method": "r²SCAN", "program": "dft", "energy_above_hull_meV_per_atom": 0, "magnetic_order": "none"}, "notes_on_the_results": {"notes": ["The optical frequencies at Γ are without the shift of the longitudinal modes, which takes none above the highest.", "The zone's boundary is listed only where a wave doubles the cell. The softest mode there has 72% of its kinetic energy on Sr, 14% on Cl and 11% on N, and moves the atoms mostly along c."]}, "run_times": {"this_property": ["r²SCAN single point (24 atoms, 48 k-points): 29 s on 4 vCPUs (AMD EPYC).", "r²SCAN single point, 133 runs: from 11 s (24 atoms, 48 k-points) to 3.3 min (96 atoms, 12 k-points) on 16 vCPUs, summing to 96 min.", "r²SCAN DFPT permittivity and Born charges with their ground state (24 atoms, 20 k-points, further k-points of its own for the field's response): 12 s on 16 vCPUs (AMD EPYC).", "phonopy, phonon spectrum and thermal properties from given force constants (24 atoms): 6 s on 4 vCPUs (AMD EPYC).", "phonopy, phonon density of states from given force constants (24 atoms): 3 s on 4 vCPUs (AMD EPYC).", "phonopy, phonon dispersion from given force constants (24 atoms): 2 s on 4 vCPUs (AMD EPYC).", "Together these used 26 vCPU-hours."]}}